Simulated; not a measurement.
{"formula": "PdAg2", "space_group": "I4/mmm", "property": "relaxed structure and formation energy", "method": {"name": "r²SCAN", "program": "dft", "known_error": "On alloys and other crystals with few anions or none in our tests, it missed measured formation enthalpies by 0.05 eV per atom and volumes by 1.5% on average. Its competing phases and elements may have used any of our builds. Put on one zero, their energies agreed within 0.13 meV per atom in nine of ten, but about one magnetic run in fifty ended in another state."}, "notes": ["A learned potential took the relaxation's first steps, and DFT finished it. No distortion of lower symmetry was looked for, except any that an order of spins or orbitals brings, so the crystal may be unstable against one.", "The hull is built from a list of measured and predicted phases of these elements, in the same method. Most of those were relaxed by a learned potential and then loosely by DFT, which in a few left the potential's cell as it was.", "In our tests the cohesive energies of 22 transition metals missed by 0.4 eV per atom on average, and a compound carries its elements' errors in proportion.", "The states at the Fermi level are averaged over about 0.1 eV.", "The formation energy is relative to fcc Pd (ferromagnetic in r²SCAN, unlike the real metal; the moments lower that metal by about 10 meV per Pd atom) and fcc Ag."], "structure": {"cell": {"a": 2.877, "c": 11.878}, "sites": [["Pd", "2a", 0, 0, 0], ["Ag", "4e", 0, 0, 0.3364]], "relaxed_in": "r²SCAN", "before_relaxation": {"source": "a calculated one from the Alexandria database", "space_group": "I4/mmm", "cell": {"a": 2.913, "c": 12.009}, "sites": [["Pd", "2a", 0, 0, 0], ["Ag", "4e", 0, 0, 0.3364]]}}, "values": {"formation_energy_eV_per_atom": -0.063, "energy_above_hull_meV_per_atom": 12, "cohesive_energy_eV_per_atom": 3.34, "band_gap_eV": 0.0, "states_at_fermi_level_per_eV_per_atom": 0.35, "unenhanced_sommerfeld_coefficient_mJ_per_K2_per_mol_of_atoms": 0.82, "density_g_per_cm3": 10.88, "volume_Å3_per_atom": 16.39, "magnetic_order": "none", "dimensions_of_bonding": 3, "is_polar": false, "nearest_neighbours_Å": {"Pd–Ag": 2.81}, "neighbours": {"Pd": "8 Ag at 2.81 Å and 4 Pd at 2.88 Å [cuboctahedron]", "Ag": "4 Pd at 2.81 Å and 8 Ag (4 at 2.88 and 4 at 2.89 Å) [cuboctahedron]"}, "lowest_mixture_of_other_formulas": [{"formula": "PdAg3", "space_group": "P4/mmm", "share_of_atoms": 0.571, "formation_energy_eV_per_atom": -0.075, "structure_is_by_analogy": true}, {"formula": "Pd4Ag5", "space_group": "C2/m", "share_of_atoms": 0.429, "formation_energy_eV_per_atom": -0.076, "structure_is_from": "Alexandria"}], "energy_above_that_mixture_meV_per_atom": 12}, "notes_on_the_results": {"notes": ["Another structure of this formula, one from Alexandria in space group C2/m, lies 5 meV per atom below the crystal. That structure has a formation energy of −0.068 eV per atom and 16.4 Å³ per atom, and is listed with 6 atoms in its primitive cell. On its own mesh of k-points, that structure's gap is zero in r²SCAN.", "No lower state came from starting with parallel spins."]}, "run_times": {"relaxation_and_ground_state": ["The learned potential PET-MAD, first guess at the structure, which DFT may not use (3 atoms): 19 s on 4 vCPUs (AMD EPYC).", "r²SCAN single point, 4 runs (3 atoms): from 4 s (576 k-points, light settings) to 7 s (576 k-points, spin-polarised, light settings) on 4 vCPUs (AMD EPYC), summing to 25 s.", "r²SCAN relaxation (3 atoms, 800 k-points, 5 steps): 9 s on 4 vCPUs (AMD EPYC).", "r²SCAN relaxation (3 atoms, 4,096 k-points, 6 steps): 8 s on 16 vCPUs (AMD EPYC).", "r²SCAN single point with band energies (3 atoms, 1,125 k-points, bands at 351 k-points): 10 s on 4 vCPUs (AMD EPYC).", "Together these used 6.3 vCPU-minutes."]}}